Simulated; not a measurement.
{"material": "amorphous SiO₂/largely crystalline HfO₂ with an oxide layer of 50% Sr and 50% Ta", "family": "dipole layers between amorphous silica and largely crystalline hafnia", "design": {"dopant": "Ta", "codopant": "Sr", "share": 50}, "added_cations_1e14_per_cm2": {"Sr": 3.63, "Ta": 3.63}, "method": "Learned potentials made this structure. NEP89 quenched the two films, and PET-MAD relaxed them, and then, with every mass set to 25 u, melted the middle of the stack at 5000 K, held it at 3200 K for 4.5 ps, cooled it to 1400 K in 9 ps and then to 100 K, and relaxed it. r²SCAN at 500 eV (PAW, Γ point, dipole correction) then relaxed it for up to 12 steps, towards 0.12 eV/Å. Atoms tagged 0 stayed where the potentials put them, and those tagged 2 moved as one body. The undoped stacks' and crystalline oxides' values were calculated beforehand in the DFT code, with the same PAW files. A threshold shift is the vacuum step of a blank, which is the same stack with a layer of HfO₂, less this stack's.", "check_against_measurements": "This method missed its check: for six elements, differences between mean shifts were 0.32 V off, where 0.25 was allowed and predicting no change gives 0.44. That supports a large change's direction, and not its size. The other quantities are unchecked. Measured with Sr alone, in other stacks: the most negative of five caps of unknown dose (Kirsch et al., Applied Physics Letters, 2008), whose shifts were 0.25 to 0.6 V in size (Sivasubramani et al., VLSI Symposium 2007).", "limits": "There is no silicon channel, gate metal or fixed charge, and the layer was put at the interface by hand. The potentials have no explicit long-range electrostatics. PET-MAD's energies favour large dipoles more than r²SCAN's do, so it probably exaggerates differences between layers. The slab's free faces can set its gap. The melt's height is fixed by an assumed volume for each oxide, which the added thickness mostly repeats.", "note": "This is one small glass. Its step scatters from glass to glass by 0.6 to 1.2 V, depending on the layer, so only the mean of many is a prediction. A state's shares are as the DFT code divides it among the atoms, and another division would give other shares.", "zero_of_the_shifts": "The blank only adds HfO₂ to HfO₂, which should shift nothing, yet its vacuum step lies 0.26 ± 0.05 V from that of the stack with no layer, for an unknown cause. So the zero of these shifts is unsure by about that much, and those from the blank were mostly more negative than the measured ones.", "threshold_shift_of_all_cells_V": {"mean": -0.627, "standard_error": 0.074, "cells": 128, "mean_from_the_stack_with_no_layer": -0.362}, "r2SCAN": {"vacuum_step_hafnia_less_silica_eV": -0.768, "slab_gap_eV": 3.742, "highest_filled_state_shares": {"O": 0.94, "Si": 0.03, "Hf": 0.0, "Sr": 0.02, "Ta": 0.0}, "lowest_empty_state_shares": {"O": 0.35, "Si": 0.01, "Hf": 0.09, "Sr": 0.0, "Ta": 0.54}, "threshold_shift_V": -0.508, "largest_force_left_eV_per_angstrom": 0.737, "dopants": {"Sr": {"effective_coordination_number": 4.36, "oxygen_bond_angstrom": 2.473, "share_of_its_oxygens_on_Si": 0.47, "share_of_its_oxygens_on_Hf": 0.47}, "Ta": {"effective_coordination_number": 4.94, "oxygen_bond_angstrom": 1.954, "share_of_its_oxygens_on_Si": 0.17, "share_of_its_oxygens_on_Hf": 0.61}}, "Si_O_Si_bridges": 43, "oxygens_on_one_Si": 10, "O_O_bonds": 0}, "structure_from_the_learned_potentials": {"cell_angstrom": [10.5, 10.5, 30.0], "elements": "O O O O O O Si O Si Si Si O O O O O Si Si Si O O O O O O Si Si Si O O O Si O O O O Si O O O O Si O O O O Si Si O O Si Si O O Si O O O O O Si Si Si Si O O O Si O O O Si O O Hf O O Hf Hf Hf O O O Hf O O O O Hf O O O Hf O O Hf O O O O Hf O Hf O O Hf O O O O O O Hf Hf Hf O Hf Hf O O O Hf Hf O Hf O O O Hf O Hf O O O O O O O O Hf Hf O O Hf Sr O O O O O O O Sr Ta O O O Sr O O O Sr Ta Ta Ta O", "tags": "0100011001001011101011011001110111101000011011110111000011000001101010102222111211211221221221212221112212222111221111111222111212112121212222111111111111111111111111", "positions_angstrom": [[2.609, 7.785, 8.5], [7.772, 3.909, 10.998], [5.663, 5.964, 8.717], [4.306, 8.141, 6.552], [8.296, 1.01, 6.389], [7.667, 7.756, 17.014], [7.611, 10.359, 11.783], [8.242, 5.737, 7.712], [5.286, 4.387, 8.651], [8.067, 5.188, 13.659], [10.488, 8.053, 6.666], [6.395, 3.799, 7.642], [3.087, 5.624, 12.396], [2.153, 3.563, 5.932], [5.196, 3.86, 10.161], [1.552, 10.085, 9.094], [2.332, 4.286, 11.911], [8.825, 5.439, 6.226], [1.274, 8.463, 9.212], [3.838, 4.085, 7.989], [4.754, 1.222, 10.349], [1.054, 3.784, 12.693], [0.274, 1.742, 6.222], [8.215, 1.388, 11.921], [4.39, 10.46, 14.585], [6.728, 1.001, 6.719], [0.624, 3.317, 6.466], [5.404, 9.458, 13.79], [7.782, 6.451, 10.069], [8.778, 9.23, 11.975], [6.477, 1.127, 8.347], [5.718, 0.268, 9.47], [8.662, 5.598, 15.143], [6.895, 10.085, 10.345], [5.936, 2.607, 12.296], [6.797, 8.0, 7.736], [0.739, 3.841, 9.612], [1.538, 8.068, 6.148], [9.853, 0.628, 8.416], [2.889, 5.972, 6.477], [6.051, 10.086, 6.295], [10.428, 9.332, 11.784], [0.887, 2.242, 9.941], [4.785, 4.361, 5.572], [3.384, 2.97, 11.854], [2.013, 4.546, 10.278], [4.774, 2.631, 11.174], [0.478, 0.737, 9.573], [9.567, 6.902, 5.928], [9.965, 4.76, 10.044], [4.02, 1.259, 15.46], [8.686, 5.264, 10.866], [9.976, 4.324, 5.896], [4.895, 9.647, 8.617], [7.15, 6.618, 8.529], [6.222, 2.207, 5.735], [4.569, 8.324, 13.063], [0.739, 8.245, 10.764], [7.487, 4.775, 5.463], [0.604, 3.731, 8.021], [3.409, 4.463, 6.455], [5.507, 8.925, 7.298], [6.265, 3.812, 6.021], [7.533, 2.844, 12.214], [0.732, 9.454, 13.127], [0.049, 7.833, 8.318], [8.22, 3.506, 13.535], [2.859, 7.511, 6.917], [8.992, 5.772, 12.384], [9.984, 9.557, 6.317], [2.644, 1.994, 14.968], [9.77, 0.587, 6.81], [8.873, 3.577, 22.523], [1.88, 8.828, 22.53], [7.123, 10.242, 23.008], [3.623, 1.182, 24.537], [1.81, 1.992, 18.697], [2.085, 2.745, 16.832], [1.914, 3.414, 20.366], [5.375, 2.329, 24.111], [1.646, 4.586, 18.633], [6.582, 5.631, 13.424], [3.628, 8.873, 24.488], [0.149, 0.639, 19.271], [5.381, 9.98, 18.955], [1.876, 6.106, 22.72], [7.126, 6.432, 24.532], [0.123, 10.324, 17.267], [7.124, 4.992, 23.007], [1.875, 3.578, 22.526], [7.188, 2.191, 20.474], [5.378, 3.575, 22.524], [3.624, 10.241, 23.012], [0.091, 4.755, 20.796], [8.874, 8.826, 22.526], [5.419, 3.467, 20.41], [0.126, 6.432, 24.535], [5.373, 0.854, 22.723], [7.125, 1.183, 24.533], [1.994, 10.015, 19.01], [8.91, 1.877, 16.553], [7.545, 3.264, 16.673], [8.874, 2.329, 24.108], [3.626, 3.624, 24.482], [3.628, 9.975, 20.902], [1.877, 7.577, 24.112], [1.875, 0.856, 22.722], [0.124, 1.184, 24.535], [3.627, 6.43, 24.533], [3.696, 3.964, 16.818], [8.835, 4.994, 18.615], [3.574, 4.641, 20.881], [0.125, 10.243, 23.011], [3.625, 4.992, 23.006], [8.707, 8.497, 20.528], [7.072, 10.001, 20.931], [3.68, 0.685, 19.08], [0.186, 5.935, 19.03], [7.165, 4.638, 20.934], [3.455, 1.002, 17.009], [8.879, 9.909, 19.174], [5.376, 7.578, 24.108], [1.875, 2.329, 24.11], [0.124, 8.874, 24.486], [5.374, 8.599, 20.468], [1.988, 8.188, 15.852], [5.384, 4.544, 18.78], [8.875, 0.853, 22.72], [1.944, 8.568, 20.372], [5.373, 8.826, 22.524], [7.159, 0.639, 19.169], [3.719, 7.534, 20.112], [5.376, 6.104, 22.718], [0.186, 2.718, 16.159], [7.122, 8.875, 24.483], [8.985, 1.924, 18.618], [7.125, 3.626, 24.484], [7.039, 7.536, 20.119], [0.122, 3.625, 24.482], [0.125, 4.993, 23.008], [8.876, 7.578, 24.111], [8.876, 6.105, 22.72], [0.09, 2.26, 20.555], [8.798, 3.497, 20.334], [3.647, 6.097, 18.147], [0.252, 9.953, 20.912], [7.51, 0.241, 17.135], [9.682, 8.551, 15.523], [1.526, 7.521, 18.502], [6.542, 8.928, 14.86], [10.479, 0.269, 11.022], [5.584, 2.074, 18.488], [2.252, 7.643, 13.513], [8.046, 9.447, 15.834], [3.696, 2.188, 20.39], [8.773, 0.543, 15.0], [10.429, 7.426, 20.399], [5.259, 6.38, 11.754], [10.034, 6.746, 17.259], [5.297, 2.236, 15.644], [6.271, 5.423, 16.699], [0.547, 1.683, 13.554], [0.568, 8.47, 16.892], [5.643, 3.535, 17.089], [8.082, 5.954, 16.916], [6.379, 10.299, 12.806]]}, "structure_after_r2SCAN": {"cell_angstrom": [10.5, 10.5, 30.0], "elements": "O O O O O O Si O Si Si Si O O O O O Si Si Si O O O O O O Si Si Si O O O Si O O O O Si O O O O Si O O O O Si Si O O Si Si O O Si O O O O O Si Si Si Si O O O Si O O O Si O O Hf O O Hf Hf Hf O O O Hf O O O O Hf O O O Hf O O Hf O O O O Hf O Hf O O Hf O O O O O O Hf Hf Hf O Hf Hf O O O Hf Hf O Hf O O O Hf O Hf O O O O O O O O Hf Hf O O Hf Sr O O O O O O O Sr Ta O O O Sr O O O Sr Ta Ta Ta O", "tags": "0100011001001011101011011001110111101000011011110111000011000001101010102222111211211221221221212221112212222111221111111222111212112121212222111111111111111111111111", "positions_angstrom": [[2.609, 7.785, 8.5], [7.789, 3.858, 10.926], [5.663, 5.964, 8.717], [4.306, 8.141, 6.552], [8.296, 1.01, 6.389], [7.761, 7.302, 16.874], [7.667, 10.238, 11.709], [8.242, 5.737, 7.712], [5.286, 4.387, 8.651], [8.196, 4.942, 13.669], [10.488, 8.053, 6.666], [6.395, 3.799, 7.642], [3.115, 5.52, 12.464], [2.153, 3.563, 5.932], [5.204, 3.795, 10.138], [1.551, 10.068, 9.054], [2.35, 4.208, 11.936], [8.825, 5.439, 6.226], [1.285, 8.45, 9.2], [3.838, 4.085, 7.989], [4.801, 1.142, 10.378], [1.078, 3.664, 12.69], [0.274, 1.742, 6.222], [8.217, 1.279, 11.714], [4.542, 9.848, 14.596], [6.728, 1.001, 6.719], [0.624, 3.317, 6.466], [5.66, 9.091, 13.662], [7.795, 6.407, 10.066], [8.852, 9.13, 11.921], [6.477, 1.127, 8.347], [5.762, 0.22, 9.467], [8.912, 5.225, 15.123], [6.926, 9.95, 10.284], [5.999, 2.567, 12.255], [6.797, 8.0, 7.736], [0.76, 3.81, 9.617], [1.538, 8.068, 6.148], [9.853, 0.628, 8.416], [2.889, 5.972, 6.477], [6.051, 10.086, 6.295], [10.499, 9.253, 11.774], [0.894, 2.211, 9.933], [4.785, 4.361, 5.572], [3.426, 2.904, 11.856], [2.038, 4.491, 10.302], [4.808, 2.562, 11.166], [0.487, 0.71, 9.571], [9.567, 6.902, 5.928], [9.998, 4.748, 10.032], [4.198, 0.708, 15.398], [8.707, 5.218, 10.846], [9.976, 4.324, 5.896], [4.895, 9.647, 8.617], [7.15, 6.618, 8.529], [6.222, 2.207, 5.735], [4.835, 8.044, 12.803], [0.788, 8.193, 10.737], [7.487, 4.775, 5.463], [0.604, 3.731, 8.021], [3.409, 4.463, 6.455], [5.507, 8.925, 7.298], [6.265, 3.812, 6.021], [7.603, 2.73, 12.105], [0.842, 9.366, 13.094], [0.049, 7.833, 8.318], [8.371, 3.295, 13.407], [2.859, 7.511, 6.917], [9.003, 5.66, 12.383], [9.984, 9.557, 6.317], [2.834, 1.459, 14.918], [9.77, 0.587, 6.81], [9.038, 2.82, 22.396], [2.046, 8.072, 22.403], [7.289, 9.485, 22.882], [3.789, 0.426, 24.41], [1.972, 1.224, 18.664], [2.277, 2.172, 16.852], [2.102, 2.688, 20.267], [5.54, 1.572, 23.984], [1.809, 3.791, 18.443], [6.695, 5.359, 13.581], [3.794, 8.117, 24.362], [0.275, 0.004, 19.223], [5.527, 9.301, 18.843], [2.042, 5.35, 22.594], [7.292, 5.676, 24.406], [0.169, 10.005, 17.145], [7.29, 4.235, 22.88], [2.041, 2.822, 22.399], [7.363, 1.446, 20.42], [5.544, 2.818, 22.397], [3.79, 9.484, 22.885], [0.301, 4.047, 20.659], [9.04, 8.069, 22.4], [5.613, 2.727, 20.275], [0.292, 5.676, 24.408], [5.539, 0.098, 22.596], [7.291, 0.427, 24.406], [2.038, 9.123, 18.665], [9.221, 1.228, 16.516], [7.793, 2.566, 16.531], [9.04, 1.573, 23.981], [3.792, 2.867, 24.356], [3.681, 9.247, 20.72], [2.043, 6.821, 23.986], [2.041, 0.099, 22.595], [0.29, 0.427, 24.408], [3.793, 5.674, 24.406], [3.937, 3.312, 16.746], [9.049, 4.391, 18.46], [3.731, 3.886, 20.758], [0.291, 9.486, 22.884], [3.791, 4.235, 22.88], [8.879, 7.764, 20.384], [7.247, 9.254, 20.802], [3.771, -0.091, 18.944], [0.395, 5.233, 18.899], [7.352, 3.915, 20.803], [3.652, 0.405, 16.94], [9.069, 9.199, 19.065], [5.542, 6.822, 23.982], [2.041, 1.572, 23.984], [0.29, 8.118, 24.359], [5.565, 7.884, 20.338], [2.201, 7.881, 15.934], [5.603, 3.857, 18.696], [9.041, 0.096, 22.594], [2.105, 7.788, 20.244], [5.539, 8.07, 22.397], [7.321, -0.05, 19.05], [3.93, 6.805, 20.035], [5.542, 5.347, 22.591], [0.422, 2.222, 16.098], [7.288, 8.118, 24.356], [9.141, 1.295, 18.613], [7.291, 2.869, 24.358], [7.206, 6.823, 19.937], [0.288, 2.869, 24.355], [0.291, 4.237, 22.881], [9.042, 6.822, 23.985], [9.042, 5.348, 22.594], [0.266, 1.557, 20.526], [8.966, 2.789, 20.234], [3.941, 5.421, 18.003], [0.474, 9.236, 20.786], [7.738, -0.373, 17.026], [10.017, 8.073, 15.58], [1.829, 6.688, 18.428], [6.877, 8.456, 14.567], [10.551, 0.204, 11.026], [5.866, 1.416, 18.362], [2.476, 7.648, 13.52], [8.322, 8.923, 15.679], [3.903, 1.436, 20.209], [9.007, 0.054, 14.878], [10.63, 6.722, 20.289], [5.389, 5.979, 11.823], [10.151, 6.424, 17.386], [5.508, 1.632, 15.527], [6.529, 4.802, 16.664], [0.744, 1.506, 13.523], [0.836, 8.093, 17.048], [5.936, 2.88, 16.992], [8.273, 5.529, 16.877], [6.483, 10.19, 12.788]]}, "run_times": ["melt and quench of 2 cells with the learned potential PET-MAD, 64 runs (166 atoms): 3,141 to 6,192 s each on 4 vCPUs (AMD EPYC).", "r²SCAN relaxation, 128 runs (166 atoms): 117 to 1,399 s each on 16 vCPUs (AMD EPYC, Intel Xeon).", "HSE06 single point, 4 runs (166 atoms): 472 to 750 s each on 16 vCPUs (AMD EPYC, Intel Xeon)."]}